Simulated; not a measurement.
{"formula": "HfTi4Ta3N8", "space_group": "R-3m", "property": "plasma frequency and Fermi velocity", "method": {"name": "r²SCAN", "program": "The DFT code and BoltzTraP2 26.3.1", "known_error": "In our tests on 28 metals, its plasma frequencies missed the measured ones by 13% in the median and were mostly too high, most of all in the magnets Fe and FeSn, at 1.7 and 2.6 times the measured."}, "notes": ["BoltzTraP2 interpolated the bands from 891 irreducible k-points. The sums over the Fermi surface are at 300 K, without spin–orbit coupling. The plasma frequency is Drude's, unscreened. All electrons are taken to have one mean free path λ, which isn't calculated. Correlations that make electrons heavier are left out."], "values": {"plasma_frequency_eV": 7.51, "rms_fermi_velocity_1e5_m_per_s": 7.33, "resistivity_times_mean_free_path_1e-16_ohm_m2": 6.63, "lowest_plasma_frequency_eV": 7.46, "highest_plasma_frequency_eV": 7.61, "resistivity_times_mean_free_path_along_best_axis_1e-16_ohm_m2": 6.47, "resistivity_times_mean_free_path_along_worst_axis_1e-16_ohm_m2": 6.72}, "structure": {"cell": {"a": 6.129, "c": 15.043}, "sites": [["Hf", "3a", 0, 0, 0], ["Ti", "3b", 0, 0, 0.5], ["Ti", "9d", 0.5, 0, 0.5], ["Ta", "9e", 0.5, 0, 0], ["N", "6c", 0, 0, 0.2473], ["N", "18h", 0.1655, 0.8345, 0.5803]], "relaxed_in": "r²SCAN", "starting_structure": "a calculated one from the Alexandria database"}, "ground_state": {"method": "r²SCAN", "program": "dft", "energy_above_hull_meV_per_atom": 130, "magnetic_order": "none"}, "notes_on_the_results": {"notes": ["The plasma frequency is 7.46 eV in the ab plane and 7.61 along c, with a root mean square of 7.51. On their own k-mesh, these sums have 0.41 states per eV and atom at the Fermi level.", "The resistivity times λ is 6.72 × 10⁻¹⁶ Ω m² in the ab plane and 6.47 along c, with a harmonic mean of 6.63."]}, "run_times": {"this_property": ["r²SCAN single point with band energies, 7 runs (16 atoms, 7×7×7 k-mesh): from 9 s (bands at 49 k-points) to 43 s (bands at 891 k-points) on 16 vCPUs, summing to 2.3 min.", "BoltzTraP2, band interpolation and Boltzmann transport, 4 runs (16 atoms): from 9 s (8 bands, 49 irreducible k-points) to 14 s (10 bands, 891 irreducible k-points) on 4 vCPUs (AMD EPYC), summing to 47 s.", "Together these used 40 vCPU-minutes."]}}